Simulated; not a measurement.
{"formula": "Sr2GaSiP", "space_group": "P2_1/m", "property": "point defect", "of": {"defect": "O on P's site"}, "method": {"name": "HSE06 supercell at one k-point, with the atoms held where r²SCAN+rVV10 left them after a search in PBEsol, and corrected for its size", "program": "VASP 6.6.1, with our DFT code for the band gap and the permittivities, and pydefect 0.10.1 for the correction"}, "notes": ["Charges from +1 to −1 were calculated, in a supercell of 50 atoms whose images lie 10.9 Å apart. There, at one mean-value k-point, away from Γ, VASP relaxed eleven defect structures with PBEsol, and then, with r²SCAN+rVV10, the best at each charge that the defect held. A relaxation stops, often at its first step in the second functional, once it is predicted to gain under 4 meV more in the first or 8 meV in the second, and that gain is counted. One that runs out of steps may have up to 50 meV left. The size correction (after Kumagai and Oba) uses a static permittivity of 17 to 26 by axis.", "Only the nearest neighbours are listed, so longer bonds may be left out.", "A shallow level's depth isn't the hybrid's own, since the model takes its mass and permittivity from the study in r²SCAN."], "caution": "Some of these results are doubtful; see the notes after them.", "values": {"host_band_gap_eV": 0.44, "stable_charges": [1, 0], "further_charges_may_be_stable": true, "transition_levels": [{"charges": "+1/0", "above_valence_band_eV": 0.43, "below_conduction_band_eV": 0.01, "kind": "shallow donor"}]}, "structure": {"cell": {"a": 7.446, "b": 4.199, "c": 9.317, "beta": 107.5}, "sites": [["Sr", "2e", 0.1842, 0.25, 0.4029], ["Sr", "2e", 0.231, 0.25, 0.964], ["Ga", "2e", 0.5024, 0.25, 0.7344], ["Si", "2e", 0.68, 0.25, 0.3004], ["P", "2e", 0.823, 0.25, 0.8232]], "relaxed_in": "r²SCAN+rVV10", "starting_structure": "a calculated one from the Alexandria database"}, "ground_state": {"method": "r²SCAN+rVV10", "program": "our DFT code", "energy_above_hull_meV_per_atom": 102, "magnetic_order": "none"}, "notes_on_the_results": {"notes": ["VASP then ran HSE06 on three of the defect's structures and on the perfect cell, with the atoms held. Those are the states that were stable in r²SCAN or might become so, and the hybrid hasn't tested any other charge. The valence-band top is the perfect cell's highest level, moved by r²SCAN's step from its k-point to the true top, and the gap of 0.4 eV is HSE06's by our DFT code.", "As the Fermi level rises through the gap, the defect's charge goes from +1 to 0. (+1/0) is shallow: no deeper state of its electron was found, and a hydrogen-like model with a calculated band mass of 0.42 free-electron masses binds it by roughly 0.013 eV. No negative state was found to be stable in the gap (though the crossing (+1/−1) lies only 0.11 eV inside the conduction band).", "Counting from the valence-band top, the study from r²SCAN+rVV10's energies, in the same gap, has (+1/0) shallow, about 0.013 eV from the conduction-band bottom by a hydrogen-like model.", "At a charge of +1, it has 1 Ga at 1.95 Å and 3 Sr at 2.58 to 2.61 Å, where P had 1 Ga at 2.28 Å and 5 Sr at 2.92 to 3.00 Å (of which 2 Sr are now 3.26 Å away), and lies 0.3 Å off the site.", "At a charge of −1 the extra electrons spread widely from each of the search's usual starting structures that settled in PBEsol, whose conduction band lies too low. So three distorted starting structures were relaxed again at a k-point where that band lies 0.25 eV higher. None gave a settled structure with those electrons localised in the gap. A DX centre isn't ruled out.", "The remaining notes are on the crystal's structure and ground state.", "In r²SCAN+rVV10, a gap as narrow as this crystal's is often half the real one, or less."], "on_the_method": {"known_error": "Twenty donors' levels were 0.13 eV from measured ones on average, but the eight deeper than 0.1 eV were 0.3 off and the worst 1.2."}}, "run_times": {"this_property": ["Our DFT code, r²SCAN single point, 2 runs (10 atoms): 6 s (36 k-points) and 14 s (144 k-points) on 4 vCPUs (AMD EPYC).", "Our DFT code, r²SCAN single point with band energies (10 atoms, 90 k-points, bands at 157 k-points): 9 s on 16 vCPUs (AMD EPYC).", "Our DFT code, r²SCAN single point with band energies, 2 runs (10 atoms): 15 s (90 k-points, bands at 35 k-points) and 36 s (72 k-points, bands at 4 k-points) on 4 vCPUs.", "Our DFT code, HSE06 single point with band energies, 4 runs (10 atoms, 70 k-points): from 1.9 min (bands at 4 k-points) to 9.0 min (bands at 8 k-points) on 16 vCPUs, summing to 18 min.", "Our DFT code, r²SCAN DFPT Γ-point phonons, permittivity and Born charges with their ground state (10 atoms, 144 k-points, further k-points of its own for the field's response): 3.4 min on 16 vCPUs (AMD EPYC).", "pydefect, finite-size charge corrections, 11 runs: 2 s each on 4 vCPUs (AMD EPYC), summing to 22 s.", "Its runs, timed or not, include those on the perfect crystal, and the semilocal search for the defect's structures."]}}